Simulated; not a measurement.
{"formula": "CrPd5Cu4", "space_group": "P4/mmm", "property": "magnetocrystalline anisotropy and orbital moments", "method": {"name": "r²SCAN with spin–orbit coupling, in the projected form, by second variation, summed by tetrahedra", "program": "dft", "known_error": "On 20 ferromagnetic metals in our tests, given their measured structures and orders, it had the measured easy direction for 16 and the anisotropy constant within a factor of two for 10, but another order can reverse its sign. r²SCAN has no unique form for spins that can tilt. On 60 random magnets with small cells, in the DFT code but with smearing, older PAW data and coarser k-meshes, the spin–orbit part in its multicollinear form, which we trust less, differed from the projected form's by a median of 21%, and had the other sign for 6. In the projected form, second variation came within 10% of self-consistent runs for 56 of the 58 of those that had both."}, "notes": ["In the calculated order, spins are opposed in all of the Cr–Cr pairs at 2.98 Å and in none at 4.22 Å. The real crystal's pattern can be another.", "The anisotropy is for 0 K, and includes the dipolar energy. We haven't tested the orbital moments against measurements.", "An element's sites are numbered as they come in the structure.", "The remaining notes are on the crystal's structure and ground state.", "r²SCAN puts the magnetic metals Cr, Fe and Co too low in energy beside many of their compounds, so one that has been made can seem unstable, most of all where that element is among its competing phases.", "r²SCAN can give a metal moments that are too large, or that the real one lacks, and can choose the wrong order."], "caution": "The crystal's structure or ground state is in some doubt; see the notes after the results.", "structure": {"cell": {"a": 2.983, "c": 15.196}, "sites": [["Cr", "1a", 0, 0, 0], ["Pd", "1d", 0.5, 0.5, 0.5], ["Pd", "2h", 0.5, 0.5, 0.1076], ["Pd", "2h", 0.5, 0.5, 0.3042], ["Cu", "2g", 0, 0, 0.2076], ["Cu", "2g", 0, 0, 0.4023]], "relaxed_in": "r²SCAN", "starting_structure": "a calculated one from the Alexandria database"}, "values": {"anisotropy_constant_MJ_per_m3": -0.23, "anisotropy_energy_meV_per_magnetic_atom": -0.19, "easy_plane_at_right_angles_to": "c", "direction_is_clear_of_the_k_point_error": true, "orbital_moments_μB": {"spins along c": {"Cr": 0.004, "Cu2": 0.002}, "spins along a": {"Cr": 0.011, "Cu2": 0.002}}}, "ground_state": {"method": "r²SCAN", "program": "dft", "energy_above_hull_meV_per_atom": 1, "magnetic_order": "antiferromagnetic"}, "notes_on_the_results": {"notes": ["Spin–orbit coupling is added to the collinear state by second variation. In r²SCAN the spin moments within atomic spheres are Cr ±3.32 μB.", "The spins lie in the plane at right angles to c. Along c they cost 0.191 meV per magnetic atom more, so K = −0.226 MJ/m³, to within about 0.029 from the k-points and how they are summed.", "In meV per magnetic atom, the energy along a less that along c is made of −0.243 from spin–orbit coupling in second variation with smearing, +0.000 from removing the smearing and +0.052 from the dipolar fields between the atoms (without a sample's shape). Half the change in each element's spin–orbit energy is Cr +0.100, Pd −0.390, Cu +0.050. That splits what two elements cause together equally between them, and would add up to the first part if second order were exact.", "Orbital moments are means over a site's atoms, projected on orthogonalised (Löwdin) atomic orbitals, in second variation, and positive where parallel to the atom's spin.", "The dipolar part is summed over the spin density of the run without spin–orbit coupling. It leaves out each atom's field on itself, taking an atom to be all the points that lie nearest to it. With touching spheres as the atoms, it would be +0.053 meV per magnetic atom, in place of +0.052.", "In its projected form, r²SCAN sees the spin density only along the direction that is being tested, so a tilt of the spins away from that direction has no exchange field.", "The finest k-mesh has 1,944 points. The directions' energies are summed on it by tetrahedra, which have no smearing but converge more slowly with the k-mesh. The density, the spin and orbital moments and the elements' shares have a Gaussian smearing of 0.1 eV. The PAW data and the cutoff, of 528 eV, are the defaults of the DFT code.", "The remaining notes are on the crystal's structure and ground state.", "The crystal's relaxation moved far from the starting structure."]}, "run_times": {"this_property": ["r²SCAN single point (20 atoms, 243 k-points, spin-polarised): 25 s on 8 vCPUs (Intel Xeon).", "NumPy and SciPy, dipolar sum over the spin density: 8 s on 8 vCPUs (Intel Xeon).", "r²SCAN single point with force-theorem magnetic anisotropy, continued from the converged state (20 atoms, 243 k-points, 1,944-point k-mesh for the non-self-consistent bands, spin-polarised): 6.8 min on 8 vCPUs (Intel Xeon).", "Together these used 59 vCPU-minutes."]}}